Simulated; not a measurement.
{"formula": "Cu2NiF6", "space_group": "C2/m", "property": "Bader charges", "method": {"name": "r²SCAN+U (U = 3 eV on Cu and 2.4 eV on Ni), with Bader's analysis of the density", "program": "our DFT code", "known_error": "In our tests on over 100 crystals, our DFT code's and VASP's mean charges of an element differed by 0.01 e in the median, and by about 0.3 e at most, in perchlorates, where our DFT code's match a calculation with all the electrons."}, "notes": ["A Bader charge is not an oxidation state: in a salt it's usually smaller, and in an alloy it also counts how the atoms share the space.", "Our own script averages the atoms' charges, and gives any maximum of the density on a bond between two like atoms of a non-metal or metalloid to those atoms.", "The remaining notes are on the crystal's structure and ground state.", "In our tests on five chlorides and bromides, the gap in r²SCAN with a U was up to 1.5 eV too narrow. We have tested no fluoride, whose gap may be several eV too narrow.", "r²SCAN+U can choose the wrong magnetic order, or give one to a crystal that really has none.", "Where Cu is beyond divalent, the gap and the moments can be false: r²SCAN with a U gave both to LaCuO₃, whose films are paramagnetic metals (Wang et al., arXiv:2504.07369, 2025).", "With a U, an order of the d orbitals can distort a crystal far more than it really does."], "caution": "The crystal's structure or ground state is in some doubt; see the notes after the results.", "structure": {"cell": {"a": 5.362, "b": 8.436, "c": 4.45, "beta": 94.1}, "sites": [["Cu", "4g", 0, 0.3279, 0], ["Ni", "2c", 0, 0, 0.5], ["F", "4i", 0.3387, 0, 0.7632], ["F", "8j", 0.1495, 0.1664, 0.2504]], "relaxed_in": "r²SCAN+U (U = 3 eV on Cu and 2.4 eV on Ni)", "starting_structure": "a calculated one from the Alexandria database"}, "values": {"mean_charges_e": {"Cu": 1.44, "Ni": 1.53, "F": -0.73}, "mean_basin_volumes_Å3": {"Cu": 8.8, "Ni": 8.9, "F": 12.3}}, "ground_state": {"method": "r²SCAN+U", "program": "our DFT code", "energy_above_hull_meV_per_atom": 39, "magnetic_order": "ferrimagnetic"}, "notes_on_the_results": {"notes": ["The remaining notes are on the crystal's structure and ground state.", "The crystal's relaxation began in space group P-31m with 9 atoms in the primitive cell, and didn't keep that symmetry.", "In rougher runs, whose k-points may differ, another magnetic order has nearly the lowest one's energy, and a gap in r²SCAN+U that is about 0.3 eV wider."]}, "run_times": {"this_property": ["Our DFT code, r²SCAN+U single point with Bader charges (9 atoms, 360 k-points, spin-polarised): 18 s on 16 vCPUs (AMD EPYC)."]}}